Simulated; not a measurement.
{"conductor": "HfN (rock salt)", "space_group": "Fm-3m (225)", "shape": "a free-standing (110) film", "atoms_in_the_bare_cut's_repeat": "Hf3N3", "nominal_thickness_nm_at_r²SCAN's_lattice": 0.48, "series": ["The (110) films of HfN (rock salt)"], "about": "The ballistic conductance counts the channels that are open along the current, with the atoms at rest. It's the most that this perfect periodic structure could pass, with ideal contacts, and isn't a resistivity: a real line conducts far less once it's longer than a mean free path, and roughness can scatter its surface's states most.", "method": "Plane-wave PAW DFT in VASP, in r²SCAN, PBEsol and RPBE, at 450 eV, with the datasets N and Hf_pv, about 15 Å of vacuum and no dipole correction. The structure is r²SCAN's, and in PBEsol and RPBE it's scaled evenly to that method's own bulk volume, without being relaxed again. The self-consistent run, which gives the work function, has a Gaussian smearing of 0.06 eV, and k-points that span 60 Å or more. In its fixed potential we took the bands and their slopes at 1182 k-points in r²SCAN, on a mesh that is 3 times as fine near the Fermi level. Our own script then continued each level linearly across its cell of that mesh, found the chemical potential at 300 K, and averaged the number of open channels over the electrons' energies. The bulk's values are calculated likewise, along the same direction. The nominal thickness is that of a layer that holds the conductor's atoms at the bulk's mean volume for an atom. The excess energy is at 0 K, over as much of the bulk crystal as its atoms make. 1 fΩ m² is 10⁻¹⁵ Ω m², and one quantum is 77.5 µS.", "structure_found_by": "It's a flat cut through the crystal. It keeps r²SCAN's bulk lattice along its plane, in the shortest repeat. PBEsol relaxed all its atoms, both as cut and from a shaken start with no symmetry. The shaken one ended no lower, to within 4 meV, so r²SCAN then relaxed the other. Longer repeats and other packings weren't searched, so it needn't be the lowest form, and a real film might reconstruct or break up. r²SCAN's relaxation has 0.1 eV of smearing, and k-points that span 40 Å or more. With those it also tried a start with parallel moments and one with mixed signs. The cell is 0.180 eV lower with moments, so it was relaxed again with them, and the other methods start from those. Each method's final run also started from larger moments, whose state is taken, with no further relaxation, if it's over 3 meV lower. Another magnetic order may be lower still.", "tests": "Our sums gave free electrons' exact conductance within 1% in one, two and three dimensions, but they can miscount at a node or a small gap, usually upwards, unless the mesh there is very fine. Several metals' bulk conductances are within about 1% of those that a second code, our DFT code, gave by another method, and CoSi's and CuAl2's within 3%. A finer mesh moved most tested bulks' by at most about 1%. In seven films, of Cu, Ru, Mo, NiAl, MoP, CoSi and NbAs, a cutoff of 600 eV, 5 Å more vacuum, denser k-points or a finer mesh for the bands moved r²SCAN's conductance by at most 1.1%, its excess energy by 0.4% and its work function by 0.03 eV (0.7%). ", "lab_check": "The conductance hasn't been checked against measurements. The work functions missed our check, on 24 clean faces of ten elements, in films of 1.5 nm or more, against Derry, Kern and Worth's recommended values (as arXiv:1902.07811 quotes them). On average r²SCAN's were 0.28 eV (5.9%) off, PBEsol's 0.20 eV (4.2%) and RPBE's 0.41 eV (8.7%), mostly too low, where our mark was 5%. Their changes between faces were 38 to 43% off, against a mark of 35%, though about 89% had the right sign.", "doubts": ["Some of these results are doubtful; see the notes after them."], "results": {"r²SCAN": {"ballistic_conductance_along": {"[1-10]": {"in_quanta_of_2e2_over_h_per_nm_of_width": 5.48, "per_area_of_the_cross_section_per_fOhm_m2": 0.888, "the_bulk's_per_fOhm_m2": 1.15, "over_the_bulk's": 0.769, "quanta_with_the_chemical_potential_shifted_by_eV": {"-0.2": 5.95, "-0.1": 5.94, "+0.1": 4.97, "+0.2": 4.88}, "percent_in_the_up_spin": 67, "conductivity_over_the_bulk's_if_all_states_had_one_lifetime": 0.431}, "[001]": {"in_quanta_of_2e2_over_h_per_nm_of_width": 2.82, "per_area_of_the_cross_section_per_fOhm_m2": 0.457, "the_bulk's_per_fOhm_m2": 1.07, "over_the_bulk's": 0.427, "quanta_with_the_chemical_potential_shifted_by_eV": {"-0.2": 2.38, "-0.1": 2.65, "+0.1": 3.23, "+0.2": 3.84}, "percent_in_the_up_spin": 54, "conductivity_over_the_bulk's_if_all_states_had_one_lifetime": 0.194}}, "density_of_states_at_the_chemical_potential_per_eV_and_atom_of_the_conductor": 0.469, "the_bulk's_density_of_states": 0.293, "work_function_eV": 3.85, "excess_energy_eV_per_atom": 0.876, "excess_energy_per_nominal_surface_J_m2": 2.93, "moments_in_the_atoms'_spheres_muB": {"least": -0.01, "most": 0.36, "sum": 0.73}}, "PBEsol": {"lengths_scaled_by": 0.9955, "ballistic_conductance_along": {"[1-10]": {"in_quanta_of_2e2_over_h_per_nm_of_width": 7.05, "per_area_of_the_cross_section_per_fOhm_m2": 1.15, "the_bulk's_per_fOhm_m2": 1.17, "over_the_bulk's": 0.982, "quanta_with_the_chemical_potential_shifted_by_eV": {"-0.2": 6.21, "-0.1": 6.72, "+0.1": 7.0, "+0.2": 6.53}, "percent_in_the_up_spin": 62, "conductivity_over_the_bulk's_if_all_states_had_one_lifetime": 0.547}, "[001]": {"in_quanta_of_2e2_over_h_per_nm_of_width": 3.87, "per_area_of_the_cross_section_per_fOhm_m2": 0.631, "the_bulk's_per_fOhm_m2": 1.08, "over_the_bulk's": 0.585, "quanta_with_the_chemical_potential_shifted_by_eV": {"-0.2": 3.03, "-0.1": 3.44, "+0.1": 4.17, "+0.2": 4.33}, "percent_in_the_up_spin": 51, "conductivity_over_the_bulk's_if_all_states_had_one_lifetime": 0.238}}, "density_of_states_at_the_chemical_potential_per_eV_and_atom_of_the_conductor": 0.493, "the_bulk's_density_of_states": 0.297, "work_function_eV": 3.71, "excess_energy_eV_per_atom": 0.931, "excess_energy_per_nominal_surface_J_m2": 3.14, "moments_in_the_atoms'_spheres_muB": {"least": -0.01, "most": 0.24, "sum": 0.47}}, "RPBE": {"lengths_scaled_by": 1.0108, "ballistic_conductance_along": {"[1-10]": {"in_quanta_of_2e2_over_h_per_nm_of_width": 6.7, "per_area_of_the_cross_section_per_fOhm_m2": 1.08, "the_bulk's_per_fOhm_m2": 1.13, "over_the_bulk's": 0.951, "quanta_with_the_chemical_potential_shifted_by_eV": {"-0.2": 5.99, "-0.1": 6.3, "+0.1": 6.51, "+0.2": 5.75}, "percent_in_the_up_spin": 65, "conductivity_over_the_bulk's_if_all_states_had_one_lifetime": 0.526}, "[001]": {"in_quanta_of_2e2_over_h_per_nm_of_width": 3.43, "per_area_of_the_cross_section_per_fOhm_m2": 0.55, "the_bulk's_per_fOhm_m2": 1.04, "over_the_bulk's": 0.528, "quanta_with_the_chemical_potential_shifted_by_eV": {"-0.2": 2.73, "-0.1": 2.99, "+0.1": 3.76, "+0.2": 3.88}, "percent_in_the_up_spin": 52, "conductivity_over_the_bulk's_if_all_states_had_one_lifetime": 0.215}}, "density_of_states_at_the_chemical_potential_per_eV_and_atom_of_the_conductor": 0.52, "the_bulk's_density_of_states": 0.315, "work_function_eV": 3.62, "excess_energy_eV_per_atom": 0.763, "excess_energy_per_nominal_surface_J_m2": 2.5, "moments_in_the_atoms'_spheres_muB": {"least": -0.01, "most": 0.29, "sum": 0.58}}, "PBEsol+SOC": {"no_result": "It's magnetic in PBEsol, and we added spin–orbit coupling only where there are no moments."}}, "agreement_on_the_conductance_per_area": {"[1-10]": {"range_across_methods_as_percent_of_their_mean": 25, "it_is": "within 3% of the bulk's in at least one method"}, "[001]": {"range_across_methods_as_percent_of_their_mean": 32, "it_is": "below the bulk's in every method"}}, "inside_the_film": {"about": "In r²SCAN. The shares of the conductance along [1-10] weigh each state by its projections on the atoms' spheres, which favour d orbitals.", "layers": 3, "spacings_of_the_top_layers_in_the_bulk_and_here_A": [[1.593, 1.526], [1.593, 1.526]], "percent_of_the_conductance_by_layer_from_the_top": [["HfN", 41.8], ["HfN", 16.3], ["HfN", 41.8]]}, "structure_in_r²SCAN": {"repeat_A": [[3.1866, 0.0, 0.0], [0.0, 4.5065, 0.0]], "currents'_directions": {"[1-10]": [1.0, 0.0, 0.0], "[001]": [0.0, 1.0, 0.0]}, "atoms_A": [["N", 0.0, 2.253, 7.613], ["Hf", 0.0, 0.0, 7.535], ["N", 1.593, 0.0, 9.1], ["Hf", 1.593, 2.253, 9.1], ["N", 0.0, 2.253, 10.587], ["Hf", 0.0, 0.0, 10.665]], "their_moments_muB": [-0.01, 0.37, 0.01, 0.02, -0.01, 0.37]}, "notes_on_the_results": {"doubts": ["It has moments in r²SCAN, unlike the bulk in these runs. r²SCAN tends to overestimate a metal's moments, so they may be too large or spurious."]}, "run_times": ["r²SCAN relaxation of a bulk crystal, in VASP, 2 runs (2 atoms): 39 to 47 s each on 16 vCPUs (AMD EPYC, Intel Xeon).", "r²SCAN bands of a bulk crystal, in VASP (2 atoms): 215 s on 16 vCPUs (AMD EPYC).", "PBEsol relaxation of a bulk crystal, in VASP, 2 runs (2 atoms): 14 to 15 s each on 16 vCPUs (AMD EPYC, Intel Xeon).", "PBEsol bands of a bulk crystal, in VASP (2 atoms): 119 s on 16 vCPUs (AMD EPYC).", "RPBE relaxation of a bulk crystal, in VASP, 2 runs (2 atoms): 7 to 13 s each on 16 vCPUs (AMD EPYC).", "RPBE bands of a bulk crystal, in VASP (2 atoms): 96 s on 16 vCPUs (Intel Xeon).", "PBEsol bands with spin–orbit coupling of a bulk crystal, in VASP (2 atoms): 427 s on 16 vCPUs (Intel Xeon).", "PBEsol relaxation of a film, in VASP, 2 runs (6 atoms): 130 to 368 s each on 16 vCPUs (AMD EPYC, Intel Xeon).", "r²SCAN relaxation of a film, in VASP, 2 runs (6 atoms): 516 to 665 s each on 16 vCPUs (Intel Xeon).", "r²SCAN single point of a film, in VASP, 3 runs (6 atoms): 383 to 1,540 s each on 16 vCPUs (AMD EPYC, Intel Xeon).", "r²SCAN bands of a film, in VASP (6 atoms): 4,966 s on 16 vCPUs (Intel Xeon).", "r²SCAN single point of a bulk crystal, in VASP (2 atoms): 165 s on 16 vCPUs (AMD EPYC).", "PBEsol bands of a film, in VASP (6 atoms): 1,869 s on 16 vCPUs (AMD EPYC).", "PBEsol single point of a film, in VASP (6 atoms): 197 s on 16 vCPUs (AMD EPYC).", "PBEsol single point of a bulk crystal, in VASP (2 atoms): 73 s on 16 vCPUs (AMD EPYC).", "RPBE bands of a film, in VASP (6 atoms): 1,491 s on 16 vCPUs (AMD EPYC).", "RPBE single point of a film, in VASP (6 atoms): 241 s on 16 vCPUs (Intel Xeon).", "RPBE single point of a bulk crystal, in VASP (2 atoms): 45 s on 16 vCPUs (AMD EPYC)."]}